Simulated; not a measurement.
{"step": "O–H → H on another O, sought towards the channel's middle, in a cell of charge +1", "site": "one of the stack's own O atoms", "place": "3.4 Å into the amorphous HfO₂ from interface 2, amorphous In₃GaZn₂O₈ over amorphous HfO₂", "stack": "amorphous HfO₂ on amorphous In₃GaZn₂O₈", "series": ["a proton's hop in amorphous HfO₂, towards the channel's middle, in a stack of amorphous HfO₂ on amorphous In₃GaZn₂O₈, by its depth at interface 2, amorphous In₃GaZn₂O₈ over amorphous HfO₂"], "model": "The clean cell has 260 atoms and is 11.0 × 11.0 Å in the plane. It repeats 14 Å of amorphous In₃GaZn₂O₈ and 12 Å of amorphous HfO₂, with no vacuum. The periodic stack has 14 Å of amorphous In₃GaZn₂O₈ and 12 Å of amorphous HfO₂, with two abrupt interfaces and no hydrogen. Both glasses were melted and quenched together, with walls to keep their cations from mixing, on the learned potential NEP89, and then annealed on the learned potential PET-MAD, while a restraint kept the layers from polarising along the normal. This one was chosen from 8 that r²SCAN relaxed, by their energies, gaps, built-in fields and odd coordinations. It was quenched as InGaZnO₄, and In then replaced half of the Ga, evenly in depth and on the sites with more neighbours. r²SCAN aged it by keeping whichever of 812 local disturbances lowered it, and relaxed its atoms and its period at a fixed area. The glass rearranged on that replacement, with atoms moving by up to 2.3 Å, so a site may have other neighbours than in the InGaZnO₄ stack. The disorder of so small a cell leaves a built-in field of about 0.4 V/nm in the amorphous In₃GaZn₂O₈, in r²SCAN. It is one model of many possible local structures.", "method": "Plane-wave PAW DFT in our DFT code, with waves that fade out about a cutoff of 510 eV and end at 561, the one k-point (¼, ¼, ¼) and 0.01 eV of Gaussian smearing. A model of springs sketched routes for this step, with its possible partners and the sides from which they meet. A learned potential followed those, and proposed 3 routes. The meta-GGA r²SCAN took a single point at each one's top, and relaxed the ends of the lowest 2, with all atoms free in a fixed lattice. It ran a climbing-image nudged elastic band of five inner images on 1 of them. The screened hybrid HSE06 then relaxed that route's ends and band again. The values in the double range-separated hybrid HISS are single points on HSE06's structures. A charge's periodic images are removed by this study's own solution of Komsa and Pasquarello's model for layered dielectrics. A band edge is the bulk's in the same functional, lined up by the potential in its layer. Every functional's start, top and end were solved with a search for lower electronic states. This is one step at one site of one model, and another mechanism can be lower. The energies have no vibrations, tunnelling or temperature.", "known_errors": "Against 10 measured activation energies of H₂'s reaction with dangling bonds and of the H's loss, with zero-point terms, HSE06 was 0.35 eV off on average (16% of their size). That missed our marks, but beat predicting no change between like cases. The others' mean misses were: HISS 0.36 eV (17%), r²SCAN 0.39 eV (18%). At the Si and Ge of a channel, its barriers counted from H₂ in the gas were on average 0.33 eV too low (21%), and its energies to free an H atom 0.48 eV too high (18%). Some of the measured barriers count from H₂ dissolved in the oxide, which could move that first error by 0.1 eV (6%) either way. Those are all in Si, SiGe, SiC or SiO₂, and no other material's, passivant's or step's energy was checked. In 162 cases drawn at random, a wider search from another seed found a top over 0.1 eV lower in r²SCAN for 11, by up to 1.05 eV (65% of its barrier). In 124 cases, VASP's r²SCAN barrier on the same structures differed by 0.01 eV on average (0.9%).", "notes": ["In r²SCAN another route's end, with the products placed otherwise, lies 0.19 eV under this one's, so the barrier from there is that much higher.", "The two paths differ in whether Hf176–O221 changes, so some of the functionals' spread may come from that."], "conventions": "The reaction energy is the end's less the start's. Each is this route's own local minimum, with the reactants or the products side by side, and their lowest form can lie well under it. Atoms keep their numbers in the clean stack, but for added ones and the site's own H, which follow those, and z runs across the layers. Each near atom is given in one periodic image, so a bond may cross the cell's edge. An IAO charge is an atom's charge in our DFT code's intrinsic atomic orbitals. This thin cell's gap is wider than the bulk's, so it can hold a carrier on atoms that it would leave in a thick layer.", "bonds_in_HSE06": {"broken": ["Zn53–O99", "O86–Hf148", "Hf169–H261", "O208–H261"], "formed": ["Zn53–O67", "O86–H261", "O99–Hf162", "Hf148–H261", "Hf169–O208"]}, "barrier_eV": {"HSE06": 0.25, "HISS": 0.29, "r²SCAN": 0.25}, "reverse_barrier_eV": {"HSE06": 0.25, "HISS": 0.22, "r²SCAN": 0.31}, "reaction_energy_eV": {"HSE06": 0.0, "HISS": 0.07, "r²SCAN": -0.06}, "agreement_of_the_functionals": {"spread_of_the_barrier": "0.04 eV, or 16% of HSE06's barrier", "all_give_the_reaction_energy_one_sign": false}, "paths": {"HSE06": {"distance_along_it_angstrom": [0.0, 0.61, 1.08, 1.49, 2.05, 2.5, 2.95], "uncorrected_energy_eV": [0.0, 0.25, 0.17, 0.16, 0.05, 0.01, 0.0], "lengths_angstrom": {"Zn53–O67": [2.41, 2.4, 2.36, 2.33, 2.29, 2.17, 2.08], "Zn53–O99": [2.1, 2.13, 2.17, 2.19, 2.23, 2.39, 2.64], "O86–Hf148": [2.33, 2.45, 2.51, 2.54, 2.58, 2.71, 2.87], "O86–H261": [1.67, 1.16, 1.0, 0.97, 0.98, 0.98, 0.98], "O99–Hf162": [3.23, 3.22, 3.17, 3.12, 3.05, 2.85, 2.56], "Hf148–H261": [3.15, 2.95, 2.81, 2.67, 2.5, 2.45, 2.47], "Hf169–O208": [2.85, 2.63, 2.51, 2.4, 2.34, 2.32, 2.31], "Hf169–H261": [2.32, 2.2, 2.24, 2.36, 2.65, 2.73, 2.7], "O208–H261": [0.99, 1.27, 1.66, 1.94, 2.46, 2.72, 2.81]}}, "r²SCAN": {"distance_along_it_angstrom": [0.0, 0.38, 0.79, 1.33, 1.93, 2.48, 3.1], "uncorrected_energy_eV": [0.0, 0.03, 0.25, 0.16, 0.09, -0.02, -0.06], "lengths_angstrom": {"Zn53–O67": [2.42, 2.41, 2.39, 2.35, 2.29, 2.2, 2.07], "Zn53–O99": [2.11, 2.12, 2.14, 2.18, 2.24, 2.37, 2.68], "O86–Hf148": [2.34, 2.38, 2.47, 2.53, 2.59, 2.7, 2.93], "O86–H261": [1.7, 1.59, 1.16, 0.99, 0.98, 0.98, 0.98], "O99–Hf162": [3.14, 3.15, 3.14, 3.07, 2.98, 2.81, 2.48], "Hf148–H261": [3.13, 3.13, 2.95, 2.79, 2.58, 2.47, 2.46], "Hf169–O208": [2.86, 2.73, 2.63, 2.48, 2.37, 2.33, 2.3], "Hf169–H261": [2.34, 2.28, 2.2, 2.25, 2.49, 2.7, 2.7], "Hf176–O221": [2.7, 2.92, 3.02, 3.1, 3.12, 3.21, 3.28], "O208–H261": [0.99, 1.01, 1.28, 1.72, 2.21, 2.66, 2.87]}}}, "hydrogen's_vibrations_in_r²SCAN": {"moving_atoms_with_all_others_held": ["H261"], "harmonic_modes_per_cm": {"start": [967, 1212, 3032], "top": ["400i", 1314, 1624], "end": [601, 1090, 3339]}, "zero_point_energy_to_add_eV": {"barrier": {"H": -0.141, "D": -0.1}, "reverse_barrier": {"H": -0.13, "D": -0.092}, "reaction_energy": {"H": -0.011, "D": -0.008}}}, "rates": {"about": "Estimates as (kT/h) exp(−barrier/kT), with any zero-point term above, and with no entropy or tunnelling. They are for atoms that already lie as at that end, so the supply of a reactant isn't in them. A barrier under 0.15 eV has none, nor has a path with no top between its ends, or an end that is held or that lies over a dip. The isotope ratio is from the harmonic partition functions of the modes above. An error of 0.1 eV is a factor of 18 at 125 °C, and of 6 at 400 °C.", "reverse at 125 °C": {"log10_per_second": {"r²SCAN": 10.6}, "rate_over_that_with_D_for_every_moving_H": 3.4}, "reverse at 400 °C": {"log10_per_second": {"r²SCAN": 11.8}, "rate_over_that_with_D_for_every_moving_H": 2.3}}, "electrons_in_HSE06": {"gap of amorphous In₃GaZn₂O₈, eV": 2.26, "start": {"iao_charges": {"H261": 0.34, "O86": -0.8, "O208": -0.79}}, "top": {"iao_charges": {"H261": 0.34, "O86": -0.79, "O208": -0.84}}, "end": {"iao_charges": {"H261": 0.37, "O86": -0.77, "O208": -0.84}}}, "ends_in_HSE06": {"start": [{"atom": "H261", "bonds_angstrom": {"O208": 0.989, "Hf169": 2.322}, "bond_angles_degrees": [112.4]}, {"atom": "O86", "bonds_angstrom": {"Hf157": 2.012, "Hf169": 2.104, "Hf148": 2.331}, "bond_angles_degrees": [90.5, 131.6, 137.8]}, {"atom": "O208", "bonds_angstrom": {"H261": 0.989, "Hf175": 2.156, "Hf176": 2.252, "Hf141": 2.826}, "bond_angles_degrees": [85.7, 90.8, 102.9, 110.6, 127.8, 130.5]}], "end": [{"atom": "H261", "bonds_angstrom": {"O86": 0.978, "Hf148": 2.467}, "bond_angles_degrees": [104.6]}, {"atom": "O86", "bonds_angstrom": {"H261": 0.978, "Hf157": 2.104, "Hf169": 2.18}, "bond_angles_degrees": [87.9, 111.8, 132.6]}, {"atom": "O208", "bonds_angstrom": {"Hf175": 2.142, "Hf176": 2.199, "Hf169": 2.31, "Hf141": 2.54}, "bond_angles_degrees": [86.8, 93.1, 106.1, 115.7, 119.2, 134.3]}]}, "near_atoms_in_HSE06_angstrom": {"start": {"H261": [0.34, 0.15, -0.25], "O86": [-0.7, -0.36, 0.95], "O208": [1.01, 0.51, -0.88], "Hf169": [0.83, 0.68, 1.96], "O138": [-1.35, -1.12, -1.46], "Hf157": [-2.31, 0.08, -0.17], "Hf176": [0.77, -1.44, -1.99], "O94": [2.07, -0.87, 1.15], "O244": [0.19, 2.38, 0.92], "Hf175": [0.2, 2.43, -1.4], "O205": [-1.71, 1.81, -1.1], "O216": [0.41, -2.71, -0.38], "Hf148": [0.22, -2.4, 1.6], "O98": [0.54, -1.0, 3.14], "O131": [-0.07, -0.28, -3.43], "O126": [2.75, -1.61, -1.5], "Hf141": [3.63, -0.22, -0.09], "O111": [-3.05, 1.73, 1.32], "O224": [-3.67, -0.87, 0.99], "O199": [1.4, 2.24, -3.0], "O189": [3.57, 1.84, 0.36], "O74": [-1.49, -3.18, 2.28], "Zn53": [3.12, -2.07, 2.41], "O99": [1.61, -3.53, 2.46], "O67": [4.8, -0.55, 1.56], "Hf162": [3.88, -5.07, 0.76]}, "top, those over 0.1 Å from the start": {"H261": [0.0, 0.0, 0.0], "O208": [0.91, 0.49, -0.74], "Hf169": [0.9, 0.69, 1.88], "Hf157": [-2.41, 0.1, -0.22], "Hf176": [0.74, -1.37, -1.89]}, "end, those over 0.1 Å from the start": {"H261": [-0.86, -1.11, 0.42], "O86": [-1.01, -0.38, 1.05], "O208": [1.16, 0.55, -0.6], "Hf169": [0.86, 0.54, 1.69], "O138": [-1.45, -0.99, -1.36], "Hf157": [-2.56, 0.28, -0.21], "Hf176": [0.72, -1.27, -1.75], "O94": [2.1, -1.09, 1.09], "Hf175": [0.24, 2.35, -1.32], "O216": [0.26, -2.63, -0.27], "Hf148": [0.44, -2.77, 1.7], "O98": [0.6, -1.19, 3.01], "O131": [-0.06, -0.18, -3.27], "O126": [2.72, -1.53, -1.57], "Hf141": [3.56, -0.15, -0.14], "O224": [-3.81, -0.81, 0.95], "O74": [-1.39, -3.3, 2.38], "Zn53": [3.36, -1.83, 2.4], "O99": [1.84, -4.0, 2.29], "O67": [4.68, -0.45, 1.6], "Hf162": [3.75, -4.99, 0.9]}}, "run_times": ["r²SCAN relaxation in our DFT code (260 atoms): 135 s on 16 vCPUs (AMD EPYC).", "r²SCAN single point with a search for lower states in our DFT code, 4 runs (260 to 261 atoms): 209 to 294 s each on 32 vCPUs (AMD EPYC).", "sketches of the reaction's routes from a model of springs: 5 s on 2 vCPUs (AMD EPYC).", "searches for saddles and their ends with a learned potential, and not DFT (261 atoms): 27 s on one shared H100.", "r²SCAN single point in our DFT code, 3 runs (261 atoms): 94 to 108 s each on 16 vCPUs (AMD EPYC).", "r²SCAN relaxation of a reaction's end in our DFT code, 4 runs (261 atoms): 255 to 416 s each on 16 vCPUs (AMD EPYC).", "r²SCAN elastic band in our DFT code (261 atoms): 890 s on 32 vCPUs (Intel Xeon).", "HSE06 relaxation in our DFT code (260 atoms): 35 s on one H200.", "HSE06 single point with a search for lower states in our DFT code (260 atoms): 1,199 s on 32 vCPUs (AMD EPYC).", "HSE06 relaxation of a reaction's end in our DFT code, 2 runs (261 atoms): 24 to 27 s each on one H100.", "HSE06 elastic band in our DFT code (261 atoms): 126 s on one H200.", "HSE06 single point with a search for lower states in our DFT code, 3 runs (261 atoms): 63 to 73 s each on one H200.", "HISS single point with a search for lower states in our DFT code (261 atoms): 80 s on one H200.", "HISS single point with a search for lower states in our DFT code (260 atoms): 1,479 s on 32 vCPUs (AMD EPYC).", "HISS single point with a search for lower states in our DFT code, 2 runs (261 atoms): 90 to 105 s each on one H100.", "r²SCAN displacements of hydrogen in our DFT code, 3 runs (261 atoms): 393 to 418 s each on 16 vCPUs (AMD EPYC)."]}